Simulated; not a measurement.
{"formula": "Ca5Pt2Bi", "space_group": "I4/mcm", "property": "orbital make-up of the electronic states", "method": {"name": "r²SCAN, with Löwdin's projections of the states", "program": "our DFT code", "known_error": "In our tests on 61 crystals, our DFT code and VASP agreed within 0.05 eV on a centre and 1 point on a share nine times in ten, but another choice of orbitals often changes a share by 10 to 60% of itself, and typically moves a centre by 0.1 eV, or by 0.3 for an early metal's d and 0.7 for a metal's p."}, "notes": ["Our DFT code projects the states on free atoms' orbitals, made orthogonal by Löwdin's method, and our own script averages over energy, so counts and shares are approximate.", "A shell's centre is the mean energy of the middle 80% of its filled states, over all its element's atoms, and its marks are the means around their 10% and 90% points. Its count includes its share of the bonds, so a formally empty shell has one too.", "Energies are from the Fermi level, and states are counted down to −12 eV, or −17 for Bi 6s and Bi 6p. A shell may have gaps between its marks, so its centre is a mean and needn't be a level. Weight in a distant band can pull a mark far out, and the centre too.", "Densities of states are of both spins, and are converged to about 5%, except beside narrow peaks and in dips. Those at the Fermi level are averaged over about 0.1 eV, so beside a steep edge they take in its tail.", "The empty d shell of Ca is projected on for the shares, and not for the counts.", "The d shell of Ca is wide enough to take in part of the neighbours' states, so its weight at the Fermi level can be too high.", "These states are calculated without spin–orbit coupling, which would split Bi 6p and Pt 5d."], "caution": "Some of these results are doubtful; see the notes after them.", "values": {"filled_shells": {"Pt 5d": {"electrons_per_atom": 9.5, "centre_eV": -3.08, "lower_mark_eV": -3.9, "upper_mark_eV": -2.1}, "Bi 6s": {"electrons_per_atom": 1.9, "centre_eV": -11.01, "lower_mark_eV": -11.1, "upper_mark_eV": -9.2}, "Bi 6p": {"electrons_per_atom": 4.8, "centre_eV": -2.47, "lower_mark_eV": -3.5, "upper_mark_eV": -1.4}}, "states_at_the_fermi_level_per_eV_per_atom": 0.63, "mean_states_per_eV_per_atom_in_ranges_from_the_fermi_level": {"−1.5 to 0 eV": 0.25, "−0.3 to 0 eV": 0.61, "0 to 0.3 eV": 0.43, "0 to 1.5 eV": 0.74}, "shares_at_the_fermi_level_percent": {"Ca 3d": 42, "Bi 6p": 11, "Pt 5d": 7, "the rest": 40}, "states_at_the_fermi_level_per_eV_per_atom_of_its_element": {"Ca 3d": 0.42, "Pt 5d": 0.17, "Bi 6s": 0.023, "Bi 6p": 0.54}}, "structure": {"cell": {"a": 7.827, "c": 14.707}, "sites": [["Ca", "4c", 0, 0, 0], ["Ca", "16l", 0.1707, 0.6707, 0.1313], ["Pt", "8h", 0.3758, 0.8758, 0], ["Bi", "4a", 0, 0, 0.25]], "relaxed_in": "r²SCAN", "starting_structure": "a calculated one, made by putting other elements into a structure from the Materials Project or the Crystallography Open Database and relaxing it with the learned potential PET-OMat"}, "ground_state": {"method": "r²SCAN", "program": "our DFT code", "energy_above_hull_meV_per_atom": 6, "magnetic_order": "none"}, "notes_on_the_results": {"notes": ["Within 1.5 eV of the Fermi level the density of states, per eV and atom and averaged over about 0.1 eV, is highest (1.08) at +1.25 eV. Within 1.5 eV of the Fermi level it is lowest (0.011) at −1.35 eV.", "The rest of the states lies in shells that aren't named, such as most elements' outer s, or in no orbital, as between the atoms. At the Fermi level it is so large that the named shells are a poor description. Most metals' empty p shells aren't projected on, so their neighbours' counts and shares take in part of that weight."]}, "run_times": {"this_property": ["Our DFT code, r²SCAN single point with density of states, 2 runs (16 atoms, 5×5×5 k-mesh, 10×10×10 k-mesh for the density of states): 37 to 39 s each on 16 vCPUs (AMD EPYC).", "Of these, the runs added for the analysis of the shells (methods run: r²SCAN) used 9.9 vCPU-minutes.", "Of these, the runs added for the analysis of the Fermi level (methods run: r²SCAN) used 10 vCPU-minutes.", "A calculation may also rest on runs that weren't added for it."]}}